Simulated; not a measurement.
{"formula": "Na5NpO4", "space_group": "C2/m", "property": "magnetic ground state among collinear orders", "method": {"name": "r²SCAN+U (U = 1 eV on Np)", "program": "dft", "known_error": "Our tests don't give its error for the magnetic order of a compound of Np or Pu, and it can choose the wrong order, or give one to a crystal that really has none."}, "notes": ["The moments are spins alone, and a site's is that within a sphere whose radius is about 0.4 of its atom's shortest bond.", "The values with spin–orbit coupling rest on a further run, with no atom moved and the spins started along c. All the others leave it out. A small change in an actinide's spin doesn't show that the coupling matters little.", "The moments on neptunium are the spins alone, without the orbital moment, which opposes the spin and is usually as large or larger. The real moments on neptunium, and their order, may be quite different, or they may vanish."], "caution": "Some of these results are doubtful; see the notes after them.", "values": {"magnetic_order": "antiferromagnetic", "kind_of_order_is_decided_in_this_method": true, "net_moment_μB_per_formula_unit": 0.0, "site_moments_μB": {"Np": [2.56, -2.56]}, "with_spin_orbit": {"sizes_of_spin_moments_μB": {"Np": 2.41}}, "without_it_on_the_same_k_points": {"sizes_of_spin_moments_μB": {"Np": 2.55}}, "list_of_orders": [{"order": "the ground state's order (spins opposed in all of the Np–Np pairs at 3.49 Å, all at 6.84 Å and half at 7.42 Å)", "energy_meV_per_magnetic_atom": -45}, {"order": "spins opposed in all of the Np–Np pairs at 3.49 Å, none at 6.84 Å and half at 7.42 Å", "energy_meV_per_magnetic_atom": -42}, {"order": "spins opposed in none of the Np–Np pairs at 3.49 Å, all at 6.84 Å and all at 7.42 Å", "energy_meV_per_magnetic_atom": -1.0}, {"order": "spins opposed in half of the Np–Np pairs at 3.49 Å, all at 6.84 Å and 1/4 at 7.42 Å", "energy_meV_per_magnetic_atom": -0.7}, {"order": "parallel spins", "energy_meV_per_magnetic_atom": 0}]}, "structure": {"cell": {"a": 14.421, "b": 3.495, "c": 6.839, "beta": 99.77}, "sites": [["Na", "2a", 0, 0, 0], ["Na", "4i", 0.3216, 0, 0.6349], ["Na", "4i", 0.3396, 0, 0.2048], ["Np", "2c", 0, 0, 0.5], ["O", "4i", 0.1531, 0, 0.5729], ["O", "4i", 0.4945, 0, 0.7263]], "relaxed_in": "r²SCAN+U (U = 1 eV on Np)", "starting_structure": "a calculated one from the Alexandria database"}, "ground_state": {"method": "r²SCAN+U", "program": "dft", "energy_above_hull_meV_per_atom": 37}, "notes_on_the_results": {"notes": ["By their coarse meshes of k-points, the list's energies can be several meV off.", "Spins are opposed in all of the Np–Np pairs at 3.49 Å. The spins form alternating (1 1 −1) layers, 3.1 Å apart.", "This is the lowest state found from nine collinear starts. The list's distances and energies, per Np, are from rougher runs with fewer k-points, on the structure relaxed from parallel spins. With the full k-points, and relaxed only where that promised a gain, this state lies 45 meV per Np below parallel spins. Relaxing this order promised next to no gain, so its structure is the one to which the parallel start relaxed. The list leaves out further states, from −0.6 up. In the list, the states at −1.0, −0.7 and 0 are metals.", "The electrons with a U may settle in several states, and this is the lowest that a search found in this cell."]}}